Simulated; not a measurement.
{"formula": "Cr4AlSiC2", "space_group": "P-6m2", "property": "altermagnetism and spin splitting", "method": {"name": "r²SCAN", "program": "dft", "known_error": "Its classing of a given order agreed with a second analysis for all 137 antiferromagnets in our tests, so it is as sure as the calculated order and structure."}, "notes": ["The remaining notes are on the crystal's structure and ground state.", "r²SCAN puts the magnetic metals Cr, Fe and Co too low in energy beside many of their compounds, so one that has been made can seem unstable, most of all where that element is among its competing phases.", "r²SCAN can give a metal moments that are too large, or that the real one lacks, and can choose the wrong order."], "caution": "The crystal's structure or ground state is in some doubt; see the notes after the results.", "structure": {"cell": {"a": 2.866, "c": 12.349}, "sites": [["Cr", "2g", 0, 0, 0.348], ["Cr", "2h", "1/3", "2/3", 0.17], ["Al", "1a", 0, 0, 0], ["Si", "1d", "1/3", "2/3", 0.5], ["C", "2i", "2/3", "1/3", 0.2571]], "relaxed_in": "r²SCAN", "starting_structure": "a calculated one from the Open Quantum Materials Database"}, "values": {"is_altermagnet": false, "largest_spin_moment_within_a_sphere_μB": 1.31, "best_other_order_less_best_altermagnet_meV_per_magnetic_atom": -120}, "ground_state": {"method": "r²SCAN", "program": "dft", "energy_above_hull_meV_per_atom": 36, "magnetic_order": "antiferromagnetic"}, "notes_on_the_results": {"notes": ["In the calculated order, spins are opposed in 2/3 of the Cr1–Cr2 pairs at 2.75 Å and in 2/3 of the Cr1–Cr1 pairs at 2.87 Å. An element's sites are numbered as they come in the structure. The real crystal's pattern can be another.", "It isn't an altermagnet, since a translation takes one spin's atoms to the other's, which makes the two spins' bands the same at every k-point. Of the orders that were searched, the best altermagnet lies 120 meV per Cr higher. That compares the best order of each sort on the structure and k-points of the search's rougher runs, and so leaves out what each gains by relaxing.", "The remaining notes are on the crystal's structure and ground state.", "In its magnetic order, a distortion strains the crystal by up to 0.8% and shifts atoms by up to 0.04 Å, which is averaged out in the structure that is given."]}}